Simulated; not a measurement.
{"formula": "BaGa2Sb2O7", "space_group": "R32", "property": "relaxed structure and formation energy", "method": {"name": "r²SCAN", "program": "our DFT code", "known_error": "On oxides and halides in our tests, it missed measured formation enthalpies by 0.07 eV per atom and volumes by 1% on average. Its competing phases and elements may have used any of our builds. Put on one zero, their energies agreed within 0.13 meV per atom in nine of ten, but about one magnetic run in fifty ended in another state."}, "notes": ["A learned potential took the relaxation's first steps, and DFT finished it. No distortion of lower symmetry was looked for, except any that an order of spins or orbitals brings, so the crystal may be unstable against one.", "The values with spin–orbit coupling rest on a further run, with no atom moved. All the others leave it out.", "The hull is built from a list of measured and predicted phases of these elements, in the same method. Most of those were relaxed by a learned potential and then loosely by DFT, which in a few left the potential's cell as it was.", "A label such as O1 counts that element's sites, in the structure's order.", "The formation energy is relative to bcc Ba, α-Ga, rhombohedral Sb and O₂ molecules.", "Our list of phases has no other structure of this formula, so none was compared.", "The gap in r²SCAN is typically 20 to 30% too narrow, by our tests."], "values": {"formation_energy_eV_per_atom": -2.027, "energy_above_hull_meV_per_atom": 9, "cohesive_energy_eV_per_atom": 4.75, "band_gap_eV": 3.67, "gap_is_direct": false, "least_direct_gap_eV": 3.85, "density_g_per_cm3": 4.84, "volume_Å3_per_atom": 18.09, "magnetic_order": "none", "formation_energy_with_spin_orbit_eV_per_atom": -2.021, "band_gap_with_spin_orbit_eV": 3.66, "least_direct_gap_with_spin_orbit_eV": 3.84, "dimensions_of_bonding": 3, "is_polar": false, "nearest_neighbours_Å": {"Ga–O": 1.79, "Sb–O": 1.96, "Ba–O": 2.76}, "neighbours": {"Ba": "6 O at 2.76 Å [BaO₆ trigonal prism]", "Ga": "4 O (1 at 1.79 and 3 at 1.85 Å) [GaO₄ tetrahedron]", "Sb": "3 O at 1.96 Å [SbO₃ trigonal pyramid]", "O1": "2 Ga at 1.79 Å (180° apart)", "O2": "1 Ga at 1.85 Å, 1 Sb at 1.96 Å (Ga–O–Sb 115°) and 1 Ba at 2.76 Å"}, "shortest_distances_of_other_pairs_Å": {"Ga–Sb": 3.21, "Ga–Ga": 3.58, "Ba–Ga": 3.94}, "lowest_mixture_of_other_formulas": [{"formula": "BaGa4O7", "space_group": "P6_3/m", "share_of_atoms": 0.4, "formation_energy_eV_per_atom": -2.316, "structure_is_by_analogy": true}, {"formula": "BaSb2O6", "space_group": "P-31m", "share_of_atoms": 0.375, "formation_energy_eV_per_atom": -2.075, "structure_is_from": "the Materials Project"}, {"formula": "BaGa4Sb2O12", "space_group": "I4/m", "share_of_atoms": 0.158, "formation_energy_eV_per_atom": -2.092, "structure_is_by_analogy": true}, {"formula": "Sb", "share_of_atoms": 0.067}], "energy_above_that_mixture_meV_per_atom": 9}, "structure": {"cell": {"a": 5.519, "c": 24.686}, "sites": [["Ba", "3a", 0, 0, 0], ["Ga", "6c", 0, 0, 0.4275], ["Sb", "6c", 0, 0, 0.2226], ["O", "3b", 0, 0, 0.5], ["O", "18f", 0.0091, 0.6052, 0.9324]], "relaxed_in": "r²SCAN", "before_relaxation": {"source": "a calculated one, made by putting other elements into a structure from the Materials Project or the Crystallography Open Database and relaxing it with the learned potential PET-OMat", "space_group": "R32", "cell": {"a": 5.587, "c": 25.195}, "sites": [["Ba", "3a", 0, 0, 0], ["Ga", "6c", 0, 0, 0.4281], ["Sb", "6c", 0, 0, 0.2229], ["O", "3b", 0, 0, 0.5], ["O", "18f", 0.0082, 0.6079, 0.9321]]}}, "repeats": [{"of": "relaxation and ground state", "report": ["VASP relaxed BaGa₂Sb₂O₇ again in r²SCAN, from our DFT code's structure but with its own starting spins, with VASP's own PAW files and energies of the elements. Our DFT code's values are in brackets.", "It has space group R32, with a = 5.525 Å (5.519 Å), c = 24.736 Å (24.686 Å), and no atom shifted by more than 0.005 Å within the cell.", "Formation energy: −2.015 eV per atom (−2.027).", "Volume: 18.16 Å³ per atom (18.09).", "Gap: 3.66 eV (3.67)."], "run_times": {"this_calculation": ["The learned potential PET-OMat, finite-difference Hessian to precondition DFT's relaxation (12 atoms): 9 s on 4 vCPUs (Intel Xeon)."]}}], "notes_on_the_results": {"notes": ["Through its 6 O, Ba shares corners with 6 Ga and 6 Sb. Through its 4 O, Ga shares corners with 3 Ba, 1 Ga (Ga–O–Ga 180°) and 3 Sb. Through its 3 O, Sb shares corners with 3 Ba and 3 Ga.", "The relaxed crystal is itself among the listed phases, one from OQMD.", "No moments survive from a start with parallel spins.", "The band gap is indirect, from Γ to a point near k = (0.34, 0.34, 0). The least direct gap lies at a point near k = (0.34, 0.34, 0). Here k is in the reciprocal axes of the conventional cell."]}, "run_times": {"relaxation_and_ground_state": ["Our DFT code, r²SCAN single point, 3 runs (12 atoms): from 7 s (36 k-points) to 15 s (196 k-points) on 4 vCPUs (AMD EPYC), summing to 34 s.", "Our DFT code, r²SCAN relaxation (12 atoms, 49 k-points, 5 steps): 18 s on 4 vCPUs (AMD EPYC).", "Our DFT code, r²SCAN single point with band energies, 3 runs (12 atoms, 49 k-points): from 12 s (bands at 12 k-points) to 28 s (bands at 36 k-points) on 4 vCPUs (AMD EPYC), summing to 61 s.", "Our DFT code, r²SCAN+SOC single point with band energies (12 atoms, 36 k-points, bands at 11 k-points): 10 s on 16 vCPUs (AMD EPYC).", "Together these used 10 vCPU-minutes."]}}